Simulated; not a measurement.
{"formula": "Ag4PaF10", "space_group": "I4/m", "property": "relaxed structure and formation energy", "method": {"name": "r²SCAN", "program": "dft", "known_error": "On compounds of Pa to Cm in our tests, with or without rVV10, it missed over 50 measured formation enthalpies by 0.07 to 0.08 eV per atom and 147 volumes by 2.2% on average. Its competing phases and elements may have used any of our builds. Put on one zero, their energies agreed within 0.13 meV per atom in nine of ten, but about one magnetic run in fifty ended in another state."}, "notes": ["A learned potential took the relaxation's first steps, and DFT finished it. No distortion of lower symmetry was looked for, except any that an order of spins or orbitals brings, so the crystal may be unstable against one.", "The values with spin–orbit coupling rest on a further run, with no atom moved and the spins started along c. All the others leave it out. With Pa to Cm we haven't tested the coupling's effect on the formation energy against measurement, and it can differ much between functionals and between programs.", "The hull is built from a list of measured and predicted phases of these elements, in the same method. Most of those were relaxed by a learned potential and then loosely by DFT, which in a few left the potential's cell as it was.", "In our tests the cohesive energies of 22 transition metals missed by 0.4 eV per atom on average, and a compound carries its elements' errors in proportion.", "In our tests the cohesive energies of Th to Cm missed by up to 1 eV per atom.", "The states at the Fermi level are averaged over about 0.1 eV.", "A label such as F1 counts that element's sites, in the structure's order.", "The formation energy is relative to fcc Ag, tetragonal Pa and F₂ molecules.", "Our list of phases has no other structure of this formula, so none was compared.", "Few compounds of Pa have been made, so a missing competing phase is likelier than usual.", "Protactinium has no stable isotope, so this crystal is radioactive.", "Without a U, r²SCAN can turn an insulating oxide or halide with moments into a metal.", "r²SCAN can give a metal moments that are too large, or that the real one lacks, and can choose the wrong order."], "caution": "Some of these results are doubtful; see the notes after them.", "values": {"formation_energy_eV_per_atom": -2.362, "energy_above_hull_meV_per_atom": 17, "cohesive_energy_eV_per_atom": 4.14, "band_gap_eV": 0.0, "states_at_fermi_level_per_eV_per_atom": 0.76, "unenhanced_sommerfeld_coefficient_mJ_per_K2_per_mol_of_atoms": 1.8, "density_g_per_cm3": 6.44, "volume_Å3_per_atom": 14.65, "magnetic_order": "ferromagnetic", "kind_of_order_is_decided_in_this_method": false, "net_moment_μB_per_formula_unit": 1.0, "formation_energy_with_spin_orbit_eV_per_atom": -2.37, "band_gap_with_spin_orbit_eV": 0.0, "states_at_fermi_level_with_spin_orbit_per_eV_per_atom": 0.74, "dimensions_of_bonding": 3, "is_polar": false, "nearest_neighbours_Å": {"Pa–F": 2.21, "Ag–F": 2.31}, "neighbours": {"Ag": "8 F at 2.31 to 2.65 Å [distorted AgF₈ cube]", "Pa": "8 F at 2.21 Å [PaF₈ cube]", "F1": "4 Ag at 2.31 Å", "F2": "1 Pa at 2.21 Å and 3 Ag (1 at 2.42, 1 at 2.62 and 1 at 2.65 Å)"}, "shortest_distances_of_other_pairs_Å": {"Ag–Ag": 3.69, "Ag–Pa": 4.0}, "lowest_mixture_of_other_formulas": [{"formula": "Ag2PaF7", "space_group": "P-1", "share_of_atoms": 0.667, "formation_energy_eV_per_atom": -2.934, "structure_is_from": "our own calculations"}, {"formula": "Ag3F4", "space_group": "I-42d", "share_of_atoms": 0.233, "formation_energy_eV_per_atom": -1.241, "structure_is_by_analogy": true}, {"formula": "AgF2", "space_group": "Pbca", "share_of_atoms": 0.1, "formation_energy_eV_per_atom": -1.328, "structure_is_from": "the Materials Project"}], "energy_above_that_mixture_meV_per_atom": 17}, "structure": {"cell": {"a": 8.889, "c": 5.561}, "sites": [["Ag", "8h", 0.1887, 0.4129, 0], ["Pa", "2a", 0, 0, 0], ["F", "4d", 0, 0.5, 0.25], ["F", "16i", 0.1134, 0.1678, 0.2311]], "relaxed_in": "r²SCAN", "before_relaxation": {"source": "a calculated one from the Alexandria database", "space_group": "I4/m", "cell": {"a": 9.069, "c": 5.669}, "sites": [["Ag", "8h", 0.1879, 0.4122, 0], ["Pa", "2a", 0, 0, 0], ["F", "4d", 0, 0.5, 0.25], ["F", "16i", 0.1174, 0.1618, 0.2283]]}}, "notes_on_the_results": {"notes": ["Through its 8 F, Ag shares edges with 9 Ag and 3 Pa. Through its 8 F, Pa shares edges with 12 Ag.", "The relaxed crystal is itself among the listed phases, one from Alexandria.", "The magnetic order is undecided, since the lowest states are too close to rank with confidence.", "Its Fermi level lies less than 0.1 eV below a gap of about 2.2 eV, with 1 hole between them for every 15 atoms."]}, "run_times": {"relaxation_and_ground_state": ["The learned potential PET-MAD, first guess at the structure, which DFT may not use (15 atoms): 15 s on 4 vCPUs (AMD EPYC).", "r²SCAN single point, 3 runs (15 atoms): from 4 s (96 k-points, light settings) to 11 s (96 k-points, spin-polarised, light settings) on 4 vCPUs, summing to 25 s.", "r²SCAN single point, 12 runs (spin-polarised): from 8 s (15 atoms, 96 k-points, light settings) to 9.9 min (60 atoms, 192 k-points) on 16 vCPUs (Intel Xeon), summing to 17 min.", "r²SCAN relaxation (15 atoms, 180 k-points, spin-polarised, 6 steps): 85 s on 16 vCPUs (Intel Xeon).", "r²SCAN single point with band energies, 2 runs (15 atoms, 768 k-points, spin-polarised): 33 s (bands at 13 k-points) and 35 s (bands at 191 k-points) on 16 vCPUs (Intel Xeon).", "r²SCAN single point with density of states (15 atoms, 6×6×6 k-mesh, 12×12×12 k-mesh for the density of states, spin-polarised): 27 s on 16 vCPUs (Intel Xeon).", "r²SCAN+SOC single point with density of states (15 atoms, 6×6×6 k-mesh, 12×12×12 k-mesh for the density of states): 68 s on 16 vCPUs (Intel Xeon).", "Together these used 5.6 vCPU-hours."]}}